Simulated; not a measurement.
{"material": "amorphous SiO₂/largely crystalline HfO₂ with an oxide layer of 75% Ra and 25% Dy", "family": "dipole layers between amorphous silica and largely crystalline hafnia", "design": {"dopant": "Ra", "codopant": "Dy", "share": 25}, "added_cations_1e14_per_cm2": {"Dy": 1.81, "Ra": 5.44}, "method": "Learned potentials made this structure. NEP89 quenched the two films, and PET-MAD relaxed them, and then, with every mass set to 25 u, melted the middle of the stack at 5000 K, held it at 3200 K for 4.5 ps, cooled it to 1400 K in 9 ps and then to 100 K, and relaxed it. r²SCAN in our DFT code at 500 eV (PAW, Γ point, dipole correction) then relaxed it for up to 12 steps, towards 0.12 eV/Å. Atoms tagged 0 stayed where the potentials put them, and those tagged 2 moved as one body. The undoped stacks' and crystalline oxides' values were calculated beforehand in our DFT code, with the same PAW files. A threshold shift is the vacuum step of a blank, which is the same stack with a layer of HfO₂, less this stack's. The learned potential is poor for open 4f shells, so it melted Y in place of Dy, and only the DFT relaxation tells the two apart. There Dy is trivalent, with its 4f electrons held in the core, so their levels are left out of the gap.", "check_against_measurements": "This method missed its check: for six elements, differences between mean shifts were 0.32 V off, where 0.25 was allowed and predicting no change gives 0.44. That supports a large change's direction, and not its size. The other quantities are unchecked. Measured with Dy alone, in other stacks: about −0.25 V from a 1 nm cap, of which an unknown share reached the interface (Van Elshocht et al., Journal of Vacuum Science and Technology B 27, 209, 2009). No measured shift was compared for Ra.", "limits": "There is no silicon channel, gate metal or fixed charge, and the layer was put at the interface by hand. The potentials have no explicit long-range electrostatics. PET-MAD's energies favour large dipoles more than r²SCAN's do, so it probably exaggerates differences between layers. The slab's free faces can set its gap. The melt's height is fixed by an assumed volume for each oxide, which the added thickness mostly repeats.", "note": "This is one small glass. Its step scatters from glass to glass by 0.6 to 1.2 V, depending on the layer, so only the mean of many is a prediction. A state's shares are as our DFT code divides it among the atoms, and another division would give other shares.", "caution": "Some of these results are doubtful; see the notes after them.", "zero_of_the_shifts": "The blank only adds HfO₂ to HfO₂, which should shift nothing, yet its vacuum step lies 0.26 ± 0.05 V from that of the stack with no layer, for an unknown cause. So the zero of these shifts is unsure by about that much, and those from the blank were mostly more negative than the measured ones.", "threshold_shift_of_all_cells_V": {"mean": -1.025, "standard_error": 0.08, "cells": 124, "mean_from_the_stack_with_no_layer": -0.768}, "r2SCAN": {"vacuum_step_hafnia_less_silica_eV": -1.85, "slab_gap_eV": 3.499, "highest_filled_state_shares": {"Si": 0.02, "O": 0.92, "Hf": 0.01, "Ra": 0.03, "Dy": 0.02}, "lowest_empty_state_shares": {"Si": 0.0, "O": 0.42, "Hf": 0.58, "Ra": 0.01, "Dy": 0.0}, "threshold_shift_V": 0.432, "largest_force_left_eV_per_angstrom": 0.121, "dopants": {"Dy": {"effective_coordination_number": 6.22, "oxygen_bond_angstrom": 2.308, "share_of_its_oxygens_on_Si": 0.46, "share_of_its_oxygens_on_Hf": 0.69}, "Ra": {"effective_coordination_number": 5.83, "oxygen_bond_angstrom": 2.792, "share_of_its_oxygens_on_Si": 0.32, "share_of_its_oxygens_on_Hf": 0.74}}, "Si_O_Si_bridges": 44, "oxygens_on_one_Si": 9, "O_O_bonds": 0}, "structure_from_the_learned_potentials": {"cell_angstrom": [10.5, 10.5, 30.0], "elements": "Si O O Si Si Si Si O O Si Si O Si O O O O O O Si O O Si O O O O Si O Si O Si O O O O O O Si O O O Si O Si O Si Si O Si O Si Si O O Si O O O O O O O Si O Si O O O O O O O O O Hf Hf Hf O O O Hf O Hf O Hf O Hf Hf Hf O O O Hf O O Hf Hf O O Hf Hf O O O Hf O O Hf O O Hf O O O O O Hf Hf O O Hf O O Hf O O Hf Hf O O O O O O O O O O O Hf O O O Ra O O Dy Ra Ra Ra O O O O O Dy O Ra Ra O", "tags": "00011000001101010111011001100101111101110100111110001101111001001010101012121222221222212211211211212121112211121121212211221222211121121121112211111111111111111", "positions_angstrom": [[0.76, 0.581, 6.067], [4.452, 4.374, 8.232], [8.65, 3.185, 6.956], [3.476, 3.463, 12.3], [9.584, 4.269, 10.784], [4.683, 7.5, 6.766], [5.706, 1.906, 6.159], [0.191, 9.733, 6.773], [2.17, 0.05, 5.414], [8.631, 1.666, 6.366], [6.306, 7.273, 10.701], [4.73, 7.085, 10.469], [9.533, 9.768, 7.916], [8.326, 1.764, 13.642], [4.379, 6.017, 6.153], [8.884, 5.532, 11.552], [1.183, 1.844, 6.992], [1.654, 0.309, 10.667], [1.215, 6.616, 12.386], [8.388, 1.6, 11.994], [5.341, 3.475, 5.894], [5.572, 10.249, 9.709], [7.849, 5.795, 12.768], [3.704, 10.429, 7.669], [3.813, 7.754, 8.122], [6.09, 10.187, 13.143], [0.548, 4.235, 11.499], [9.352, 4.511, 7.559], [2.787, 3.875, 6.256], [1.055, 5.064, 12.842], [4.206, 8.718, 5.776], [7.749, 1.501, 15.162], [10.096, 9.946, 9.395], [7.39, 4.497, 13.642], [6.149, 1.996, 15.296], [7.077, 1.014, 11.295], [7.197, 1.58, 5.616], [6.652, 8.727, 11.286], [3.26, 4.303, 9.345], [6.498, 6.265, 11.976], [8.646, 0.603, 7.609], [4.701, 3.004, 13.271], [1.56, 3.396, 7.203], [2.054, 3.38, 8.748], [3.394, 7.213, 9.574], [2.596, 4.546, 13.084], [1.754, 8.073, 11.945], [3.064, 0.971, 11.011], [2.418, 8.14, 10.452], [7.62, 7.162, 7.915], [9.89, 1.242, 5.373], [4.726, 0.668, 8.699], [5.964, 10.273, 11.429], [0.314, 8.851, 11.668], [8.622, 8.436, 7.912], [0.176, 10.235, 10.832], [7.173, 6.822, 9.432], [3.736, 1.546, 9.671], [3.868, 3.97, 10.818], [9.582, 4.357, 9.156], [0.354, 4.46, 6.924], [2.588, 8.742, 13.11], [4.675, 0.869, 5.439], [4.265, 4.461, 6.608], [9.675, 0.592, 11.782], [3.661, 10.243, 6.044], [2.641, 5.797, 9.458], [8.454, 5.859, 7.33], [0.266, 4.891, 14.214], [5.608, 1.663, 7.776], [8.743, 2.97, 11.243], [6.298, 7.531, 7.028], [2.967, 8.743, 17.733], [6.56, 1.513, 24.624], [5.119, 9.647, 15.676], [5.122, 1.512, 23.099], [7.256, 2.969, 20.968], [10.378, 5.007, 23.094], [6.234, 10.261, 22.812], [9.005, 5.006, 24.563], [3.708, 6.767, 22.619], [10.372, 1.511, 23.096], [10.422, 1.525, 20.985], [5.12, 8.513, 23.104], [3.706, 10.265, 22.616], [7.708, 10.26, 24.196], [8.967, 3.252, 22.611], [0.276, 8.598, 17.968], [7.71, 6.76, 24.197], [7.711, 3.257, 24.194], [7.687, 9.252, 19.854], [5.396, 1.817, 20.955], [3.749, 8.517, 24.576], [4.03, 8.124, 19.406], [9.366, 10.279, 18.24], [8.96, 6.762, 22.612], [6.043, 10.37, 20.123], [9.418, 10.29, 20.293], [1.308, 8.512, 24.624], [0.852, 6.773, 18.748], [2.458, 6.762, 24.201], [2.302, 10.471, 20.708], [6.243, 3.26, 22.803], [3.951, 10.392, 19.564], [0.549, 9.086, 16.167], [4.074, 3.422, 20.338], [0.994, 3.259, 22.804], [6.566, 5.008, 24.624], [6.55, 2.801, 17.676], [4.707, 3.289, 18.453], [10.171, 8.534, 20.963], [2.459, 3.259, 24.198], [2.523, 1.991, 20.457], [1.002, 10.185, 19.281], [0.987, 6.761, 22.81], [5.308, 8.619, 20.988], [0.985, 10.263, 22.81], [1.65, 6.48, 20.513], [2.455, 10.263, 24.2], [9.001, 8.512, 24.567], [0.808, 3.396, 18.37], [5.778, 4.071, 14.678], [3.75, 1.512, 24.573], [3.716, 3.258, 22.615], [0.84, 3.263, 20.281], [6.235, 6.762, 22.813], [1.314, 5.009, 24.624], [10.372, 8.512, 23.096], [5.126, 5.009, 23.1], [8.266, 6.858, 13.892], [5.64, 4.568, 20.944], [2.446, 8.377, 20.728], [8.957, 10.262, 22.61], [10.454, 5.049, 20.954], [7.635, 3.593, 19.149], [6.561, 8.511, 24.627], [4.243, 0.138, 11.778], [3.292, 1.119, 16.172], [1.308, 1.515, 24.625], [2.401, 4.546, 20.628], [4.212, 10.263, 17.274], [6.124, 0.773, 18.124], [3.754, 5.01, 24.569], [9.0, 1.506, 24.569], [9.565, 8.989, 14.006], [8.029, 10.469, 15.541], [7.745, 1.135, 20.579], [7.533, 9.397, 17.406], [4.857, 7.745, 13.868], [9.085, 5.316, 16.088], [0.611, 1.361, 16.723], [2.654, 2.07, 12.143], [3.488, 6.27, 19.345], [8.936, 7.685, 17.571], [8.373, 2.42, 16.368], [6.517, 4.417, 16.528], [4.531, 0.741, 14.145], [5.629, 8.749, 18.34], [7.921, 6.677, 20.175], [2.84, 5.154, 17.042], [4.496, 5.442, 15.003]]}, "structure_after_r2SCAN": {"cell_angstrom": [10.5, 10.5, 30.0], "elements": "Si O O Si Si Si Si O O Si Si O Si O O O O O O Si O O Si O O O O Si O Si O Si O O O O O O Si O O O Si O Si O Si Si O Si O Si Si O O Si O O O O O O O Si O Si O O O O O O O O O Hf Hf Hf O O O Hf O Hf O Hf O Hf Hf Hf O O O Hf O O Hf Hf O O Hf Hf O O O Hf O O Hf O O Hf O O O O O Hf Hf O O Hf O O Hf O O Hf Hf O O O O O O O O O O O Hf O O O Ra O O Dy Ra Ra Ra O O O O O Dy O Ra Ra O", "tags": "00011000001101010111011001100101111101110100111110001101111001001010101012121222221222212211211211212121112211121121212211221222211121121121112211111111111111111", "positions_angstrom": [[0.76, 0.581, 6.067], [4.452, 4.374, 8.232], [8.65, 3.185, 6.956], [3.288, 3.312, 12.296], [9.624, 4.247, 10.78], [4.683, 7.5, 6.766], [5.706, 1.906, 6.159], [0.191, 9.733, 6.773], [2.17, 0.05, 5.414], [8.631, 1.666, 6.366], [6.271, 7.065, 10.626], [4.778, 6.682, 10.246], [9.533, 9.768, 7.916], [8.318, 1.58, 13.52], [4.379, 6.017, 6.153], [8.846, 5.435, 11.589], [1.183, 1.844, 6.992], [1.716, 0.18, 10.413], [1.796, 6.65, 12.469], [8.507, 1.439, 11.903], [5.341, 3.475, 5.894], [5.591, 10.208, 9.635], [7.71, 5.531, 12.741], [3.704, 10.429, 7.669], [3.813, 7.754, 8.122], [6.072, 10.114, 13.016], [0.608, 4.461, 11.429], [9.352, 4.511, 7.559], [2.787, 3.875, 6.256], [1.124, 5.193, 12.821], [4.206, 8.718, 5.776], [7.649, 1.132, 14.945], [10.057, 9.831, 9.416], [7.318, 4.124, 13.423], [6.051, 1.644, 15.132], [7.24, 0.804, 11.153], [7.197, 1.58, 5.616], [6.419, 8.54, 11.226], [3.23, 4.327, 9.349], [6.438, 6.008, 11.844], [8.646, 0.603, 7.609], [4.486, 2.7, 13.204], [1.56, 3.396, 7.203], [2.054, 3.38, 8.748], [3.429, 7.146, 9.543], [2.399, 4.256, 13.245], [2.06, 8.185, 12.009], [3.042, 0.937, 10.877], [2.765, 8.199, 10.543], [7.62, 7.162, 7.915], [9.89, 1.242, 5.373], [4.726, 0.668, 8.699], [5.972, 10.191, 11.338], [0.549, 8.75, 11.639], [8.622, 8.436, 7.912], [0.277, 10.111, 10.79], [7.272, 6.763, 9.425], [3.764, 1.607, 9.612], [3.704, 3.999, 10.879], [9.582, 4.357, 9.156], [0.354, 4.46, 6.924], [2.801, 9.015, 13.149], [4.675, 0.869, 5.439], [4.265, 4.461, 6.608], [9.822, 0.45, 11.785], [3.661, 10.243, 6.044], [2.545, 5.813, 9.378], [8.454, 5.859, 7.33], [0.19, 5.324, 14.105], [5.608, 1.663, 7.776], [8.962, 2.833, 11.219], [6.298, 7.531, 7.028], [3.018, 8.118, 17.319], [6.361, 1.089, 24.287], [5.252, 9.34, 15.571], [4.923, 1.088, 22.761], [7.039, 2.556, 20.632], [10.178, 4.583, 22.757], [6.035, 9.837, 22.474], [8.806, 4.582, 24.225], [3.509, 6.343, 22.282], [10.173, 1.087, 22.758], [10.265, 1.09, 20.656], [4.92, 8.089, 22.767], [3.507, 9.841, 22.279], [7.508, 9.836, 23.859], [8.767, 2.828, 22.274], [-0.057, 8.162, 17.723], [7.511, 6.335, 23.859], [7.511, 2.832, 23.857], [7.517, 8.841, 19.62], [5.188, 1.409, 20.619], [3.549, 8.093, 24.239], [3.861, 7.648, 19.123], [9.139, 9.88, 17.951], [8.761, 6.338, 22.274], [5.872, 9.923, 19.829], [9.197, 9.889, 19.979], [1.109, 8.088, 24.286], [0.623, 6.348, 18.397], [2.258, 6.338, 23.864], [2.079, 10.049, 20.346], [6.044, 2.836, 22.466], [3.748, 9.917, 19.243], [0.461, 8.589, 15.982], [3.864, 3.026, 19.931], [0.794, 2.835, 22.466], [6.366, 4.584, 24.287], [6.391, 2.394, 17.362], [4.546, 2.844, 18.103], [10.016, 8.15, 20.622], [2.26, 2.835, 23.86], [2.335, 1.573, 20.052], [0.859, 9.76, 18.882], [0.787, 6.337, 22.473], [5.123, 8.169, 20.706], [0.785, 9.838, 22.473], [1.434, 6.038, 20.149], [2.256, 9.839, 23.863], [8.801, 8.087, 24.229], [0.5, 3.052, 18.037], [5.716, 3.754, 14.488], [3.551, 1.088, 24.235], [3.516, 2.834, 22.278], [0.637, 2.857, 19.918], [6.036, 6.338, 22.476], [1.114, 4.585, 24.286], [10.172, 8.088, 22.759], [4.927, 4.585, 22.762], [7.868, 6.567, 13.944], [5.421, 4.162, 20.626], [2.249, 7.94, 20.385], [8.757, 9.838, 22.272], [10.245, 4.631, 20.626], [7.472, 3.204, 18.86], [6.361, 8.087, 24.289], [4.257, 0.172, 11.629], [3.11, 0.56, 15.903], [1.108, 1.091, 24.288], [2.183, 4.116, 20.319], [4.087, 9.812, 17.037], [5.982, 0.354, 17.906], [3.555, 4.586, 24.231], [8.801, 1.082, 24.232], [9.57, 8.442, 13.832], [8.033, 10.106, 15.245], [7.564, 0.733, 20.315], [7.294, 9.031, 17.045], [5.094, 7.535, 13.728], [9.016, 4.812, 16.112], [0.426, 0.907, 16.442], [2.424, 1.979, 11.957], [3.259, 5.813, 19.025], [8.646, 7.288, 17.294], [8.267, 2.014, 16.188], [6.429, 4.069, 16.329], [4.315, 0.38, 13.962], [5.523, 8.324, 18.165], [7.607, 6.278, 19.843], [2.54, 5.393, 16.456], [4.536, 5.213, 14.723]]}, "notes_on_the_results": {"known_limit": "Where our DFT code holds a lanthanide's 4f shell in the core, it uses pslibrary's PAW files with an added f projector. That projector was set by agreement with VASP, so a repeat in VASP isn't wholly independent. "}, "run_times": ["melt and quench of 2 cells with the learned potential PET-MAD, 64 runs (161 atoms): 2,037 to 5,938 s each on 4 vCPUs (AMD EPYC, Intel Xeon).", "r²SCAN relaxation in our DFT code, 127 runs (161 atoms): 320 to 2,757 s each on 16 vCPUs (AMD EPYC, Intel Xeon).", "HSE06 single point in our DFT code, 4 runs (161 atoms): 553 to 1,303 s each on 16 vCPUs (AMD EPYC, Intel Xeon)."]}